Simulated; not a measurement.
{"formula": "Mg6TiO8", "space_group": "Fm-3m", "property": "point defect", "of": {"defect": "interstitial H"}, "method": {"name": "r²SCAN supercell at one k-point, searched from several starting structures in PBEsol, corrected for its size, and set against HSE06's band edges", "program": "VASP 6.6.1, with our DFT code for the band edges and the permittivity, and pydefect 0.10.1 for the correction", "known_error": "This sort of defect wasn't checked systematically, but donors' levels deeper than 0.1 eV were 0.4 eV from measured ones on average, and anion vacancies' 0.6 eV; formation energies were 0.5 eV off for Schottky and Frenkel pairs, nearly all in halides, and a like calculation of neutral oxygen vacancies was 0.8 eV off."}, "notes": ["Charges from +1 to −1 were calculated, in a supercell of 90 atoms whose images lie 10.3 Å apart. There, at one mean-value k-point, away from Γ, VASP relaxed eleven defect structures with PBEsol, and then, with r²SCAN, the best at each charge that the defect held. A relaxation stops, often at its first step in the second functional, once it is predicted to gain under 4 meV more in the first or 8 meV in the second, and that gain is counted. One that runs out of steps may have up to 50 meV left. The size correction (after Kumagai and Oba) uses a static permittivity of 11.9.", "Only its likeliest places were calculated, so a lower one may have been missed. Only the nearest neighbours are listed, so longer bonds may be left out. In such a compound of Ti, HSE06's gap may be too wide as well as too narrow, and the levels' depths err with it. The edges' error also passes into the formation energies of charged states, and of those with a shallow or localised carrier.", "The remaining notes are on the crystal's structure and ground state.", "In a wide-gap oxide of Ti, V, Nb, Ta, Mo or W, the gap in r²SCAN is typically 0 to 15% below the measured edge of absorption, by our tests."], "values": {"host_band_gap_eV": 5.47, "stable_charges": [1, 0], "transition_levels": [{"charges": "+1/0", "above_valence_band_eV": 4.6, "below_conduction_band_eV": 0.87}], "formation_energy_with_fermi_level_at_valence_band_top_eV": {"+1": -2.31, "0": 2.29, "-1": 8.23}, "formation_energy_with_fermi_level_in_mid_gap_eV": 0.42, "growth_for_these_energies": {"favours_the_defect": "most", "chemical_potentials_from_elements_at_0_K_eV": {"H": -0.71}, "in_equilibrium_with": ["H₂ gas at 1000 K and 1 bar"]}, "unpaired_electrons": {"+1": 0, "0": 1}, "capture_of_a_carrier": {"charge_before": 0, "captures": "hole", "zero_phonon_line_eV": 4.6, "relaxation_energy_eV": 0.91, "mean_phonon_energy_meV": 74, "huang_rhys_factor": 12.3, "classical_barrier_to_nonradiative_capture_eV": 3.76, "emission_peak_if_radiative_eV": 3.7, "emission_width_at_300_K_eV": 0.65}}, "structure": {"cell": {"a": 8.427}, "sites": [["Mg", "24d", 0, 0.25, 0.25], ["Ti", "4a", 0, 0, 0], ["O", "8c", 0.25, 0.25, 0.25], ["O", "24e", 0.2319, 0, 0]], "relaxed_in": "r²SCAN", "starting_structure": "a calculated one, made by putting other elements into a structure from the Materials Project or the Crystallography Open Database and relaxing it with the learned potential PET-OMat"}, "ground_state": {"method": "r²SCAN", "program": "our DFT code", "energy_above_hull_meV_per_atom": 32, "magnetic_order": "none"}, "notes_on_the_results": {"notes": ["Aligned by the mean electrostatic potential, HSE06's valence-band top lies 0.80 eV below r²SCAN's, and its conduction-band bottom 0.55 eV above r²SCAN's, whose gap is 4.12 eV with the supercell's settings. Unless it is said below, a deep level stays put while those edges move, so its depth changes by that edge's shift.", "No negative state was found to be stable in the gap (though the crossing (0/−1) lies only 0.47 eV inside the conduction band).", "At a charge of +1, it has 1 O at 0.97 Å. At a charge of 0, with one unpaired electron and 79% of the atoms' spin on one Ti, it has 1 O at 0.98 Å.", "At a charge of −1 it or the atoms near it can rearrange, but the best such structure that was found misses being stable by 0.47 eV where it comes nearest: it has 3 Mg at 1.86 Å and 3 O at 2.09 Å.", "At a charge of 0 the defect can capture a hole from the valence-band top, which frees 4.60 eV. The atoms then move, by 1.2 amu^½ Å in mass-weighted distance, and give 0.91 eV to phonons, so the emission peaks at 3.70 eV. Of that relaxation, 0.32 eV is the correction for the cell's size, mostly for the ions' polarisation beyond it. The motion and its forces are only those within the cell. By the forces that set off that motion, the phonons' mean energy is 74 meV, and so the Huang–Rhys factor is 12. That makes the band 0.61 eV wide at half its height in the cold, and 0.65 eV at 300 K. The two states' parabolas cross 3.8 eV up, which is the classical barrier to capture without light. Any error in HSE06's gap passes into these energies. Stiff modes rule the phonons' mean energy, so the Huang–Rhys factor is a lower bound. The hole is taken from its band's edge, though by this method it first traps itself in this crystal, by 0.58 eV, which would lower the zero-phonon line by as much. In our tests in GaN, this method's emission peaks were 0.15 to 0.9 eV too low.", "H₂ is taken as no richer than at 1000 K and 1 bar, and all else is at 0 K. Steam and hydrogen's other gaseous compounds are counted only as solids at 0 K, so in a crystal that hydrogen reduces easily the true formation energy is higher. With the Fermi level less than 2.31 eV above the valence-band top its energy is below zero, so it would form until it had pushed the Fermi level back."]}, "run_times": {"this_property": ["Our DFT code, r²SCAN single point (15 atoms, 4×4×4 k-mesh): 7 s on 4 vCPUs (AMD EPYC).", "Our DFT code, HSE06 single point with band energies (15 atoms, 4×4×4 k-mesh, bands at 1 k-point): 16 s on 16 vCPUs (AMD EPYC).", "Our DFT code, r²SCAN single point with band energies (15 atoms, 5×5×5 k-mesh, bands at 4 k-points): 6 s on 4 vCPUs (AMD EPYC).", "Our DFT code, r²SCAN DFPT Γ-point phonons, permittivity and Born charges with their ground state (15 atoms, 4×4×4 k-mesh, further k-points of its own for the field's response): 20 s on 16 vCPUs (AMD EPYC).", "pydefect, finite-size charge corrections, 13 runs: 2 to 3 s each on 4 vCPUs, summing to 30 s.", "Its runs, timed or not, include those on the perfect crystal, and any on an element, but not those behind its hull of competing phases."]}}